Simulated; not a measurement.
{"formula": "RbHgCl2F", "space_group": "P2_1/m", "property": "refractive index and optical absorption", "method": {"name": "r²SCAN+rVV10 by independent particles, moved to HSE06's gap, without excitons, local fields, phonons or spin–orbit coupling", "program": "dft", "known_error": "In our tests on 54 crystals with direct gaps over 1.2 eV, it missed the refractive index measured below the gap by 3% on average, while Abbe numbers were about a quarter too high, and absorption near the edge was often only half the measured."}, "notes": ["If p, d or f levels of Hg form a band edge, spin–orbit coupling mixes them, which can brighten a weak or forbidden transition, though not one that parity forbids, and can shrink the spread between polarisations.", "The onsets share the error of HSE06's gap. In our tests on 150 semiconductors to which it gave 1 to 4 eV, HSE06 missed the measured gap by 0.3 eV on average, and was up to about 1 eV too narrow in ionic ones.", "The remaining notes are on the crystal's structure and ground state.", "The gap of a halide in r²SCAN+rVV10 is typically 25 to 35% too narrow, by our tests."], "values": {"refractive_index_at_long_wavelengths": 1.77, "electronic_permittivity": 3.15, "refractive_index_at_589_nm": 1.81, "refractive_index_at_589_nm_by_polarisation": {"at 29° from c": 1.74, "along b": 1.84, "at 42° from a": 1.86}, "birefringence_at_long_wavelengths": 0.113, "birefringence_at_589_nm": 0.121, "abbe_number": 28, "onset_of_direct_absorption_at_1_per_μm_eV": 3.91, "onset_above_band_gap_eV": 0.11, "onset_of_direct_absorption_at_10_per_μm_eV": 4.64, "direct_absorption_at_589_nm_per_μm": 0, "efficiency_of_an_ideal_solar_cell_0.5_μm_thick_by_direct_absorption_percent": 0.1}, "structure": {"cell": {"a": 7.023, "b": 4.565, "c": 7.913, "beta": 103.01}, "sites": [["Rb", "2e", 0.1206, 0.25, 0.3232], ["Hg", "2e", 0.3923, 0.25, 0.7916], ["Cl", "2e", 0.6179, 0.25, 0.396], ["Cl", "2e", 0.7224, 0.25, 0.9572], ["F", "2e", 0.0887, 0.25, 0.6909]], "relaxed_in": "r²SCAN+rVV10", "starting_structure": "a calculated one from the Alexandria database"}, "ground_state": {"method": "r²SCAN+rVV10", "program": "dft", "energy_above_hull_meV_per_atom": 15, "magnetic_order": "none"}, "notes_on_the_results": {"notes": ["Every transition is moved up by 0.93 eV, which makes the least direct gap 3.80 eV, as in HSE06. That is also its band gap, to within 0.02 eV.", "The transition across r²SCAN+rVV10's least direct gap, at Γ, is weak: its Kane energy 2|p|²/m is 0.60 eV, as a mean over polarisations. The first transition at that point whose mean Kane energy is 1 eV or more lies 0.56 eV higher.", "Some polarisation reaches 1 per μm at 3.82 eV, and at 4.58 eV all of them do, a spread of 0.77 eV. The first polarisation lies at 3° from c and the last nearly perpendicular to the bc plane, 84° apart.", "Up to 11 eV, the mean ε₂, smoothed by 0.1 eV, has peaks of 1.6 at 5.0 eV, 1.4 at 6.4 eV and 6.5 at 7.7 eV."]}, "run_times": {"this_property": ["HSE06 single point with band energies (10 atoms, 50 k-points, bands at 7 k-points): 22 s on 16 vCPUs (Intel Xeon).", "r²SCAN+rVV10 single point with independent-particle optics (10 atoms, 60 k-points, 30-point k-mesh for the optics, 96 bands, k·p interpolation between the k-points): 74 s on 4 vCPUs (Intel Xeon).", "r²SCAN+rVV10 single point with independent-particle optics (10 atoms, 60 k-points, 1 k-point for the optics, 21 empty bands): 35 s on 4 vCPUs (Intel Xeon).", "Together these used 13 vCPU-minutes."]}}